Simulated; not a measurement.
{"formula": "Mn2F7", "space_group": "P-1", "property": "relaxed structure and formation energy", "method": {"name": "r²SCAN+U+rVV10 (U = 1.7 eV on Mn)", "program": "dft", "known_error": "On oxides and halides with a U in our tests, it missed measured formation enthalpies by 0.03 eV per atom and volumes by 2% on average; but in 131 F-rich crystals, r²SCAN+rVV10, mostly without a U, made every volume smaller than the measured one, by 6% on average. Its competing phases and elements may have used one too. Put on one zero, their energies agreed within 0.13 meV per atom in nine of ten, but about one magnetic run in fifty ended in another state."}, "notes": ["The hull is built from a list of measured and predicted phases of these elements, in the same method. Most of those were relaxed by a learned potential and then loosely by DFT, which in a few left the potential's cell as it was.", "The energies of the metals with a U, and of O₂, F₂ and Cl₂, each have a shift that is fitted to measured formation enthalpies.", "In our tests on fluorides of Cr and Co, the method favoured the metal's higher valence by about 0.2 eV per metal atom, which bears on the energy above the hull.", "A label such as Mn1 counts that element's sites, in the structure's order.", "The formation energy is relative to Mn's fitted energy and F₂'s fitted energy.", "Its gap is called direct or indirect in the zone of the magnetic cell, which is twice as large as the crystal's primitive cell and folds its bands.", "In our tests on five chlorides and bromides, the gap in r²SCAN with a U was up to 1.5 eV too narrow. We have tested no fluoride, whose gap may be several eV too narrow.", "r²SCAN+U+rVV10 can choose the wrong magnetic order, or give one to a crystal that really has none."], "caution": "Some of these results are doubtful; see the notes after them.", "structure": {"cell": {"a": 5.223, "b": 5.883, "c": 8.281, "alpha": 72.75, "beta": 77.24, "gamma": 85.51}, "sites": [["Mn", "2i", 0.2146, 0.4551, 0.3239], ["Mn", "2i", 0.2796, 0.2954, 0.8119], ["F", "2i", 0.0521, 0.6041, 0.1165], ["F", "2i", 0.1003, 0.1767, 0.3581], ["F", "2i", 0.1685, 0.4051, 0.59], ["F", "2i", 0.1878, 0.0131, 0.8351], ["F", "2i", 0.3625, 0.2364, 0.0098], ["F", "2i", 0.3721, 0.7524, 0.2949], ["F", "2i", 0.4148, 0.609, 0.7472]], "relaxed_in": "r²SCAN+U+rVV10 (U = 1.7 eV on Mn)", "before_relaxation": {"source": "a calculated one from the Materials Project", "space_group": "P-1", "cell": {"a": 5.196, "b": 6.019, "c": 8.389, "alpha": 72.52, "beta": 76.28, "gamma": 84.1}, "sites": [["Mn", "2i", 0.2186, 0.459, 0.3265], ["Mn", "2i", 0.2779, 0.2925, 0.8118], ["F", "2i", 0.0603, 0.6065, 0.1183], ["F", "2i", 0.113, 0.1845, 0.3601], ["F", "2i", 0.1718, 0.4089, 0.5896], ["F", "2i", 0.1926, 0.0176, 0.8274], ["F", "2i", 0.3555, 0.2257, 0.0094], ["F", "2i", 0.3668, 0.7511, 0.2975], ["F", "2i", 0.4085, 0.5998, 0.7545]]}}, "values": {"formation_energy_eV_per_atom": -2.493, "energy_above_hull_meV_per_atom": 91, "band_gap_eV": 2.68, "gap_is_direct": true, "least_direct_gap_eV": 2.68, "density_g_per_cm3": 3.4, "volume_Å3_per_atom": 13.16, "magnetic_order": "antiferromagnetic", "kind_of_order_is_decided_in_this_method": true, "net_moment_μB_per_formula_unit": 0.0, "dimensions_of_bonding": 1, "is_polar": false, "nearest_neighbours_Å": {"Mn–F": 1.71}, "neighbours": {"Mn1": "6 F (1 at 1.71 and 5 at 1.92 to 2.16 Å) [MnF₆ octahedron, uneven bonds, angles 71 to 111°]", "Mn2": "6 F at 1.71 to 1.96 Å [MnF₆ octahedron, uneven bonds, angles 79 to 97°]", "F1, F6 and F7": "2 Mn at 1.82 to 2.02 Å (100 to 109° apart)", "F2, F4 and F5": "1 Mn at 1.71 to 1.72 Å", "F3": "3 Mn (1 at 1.96, 1 at 2.10 and 1 at 2.16 Å)"}, "shortest_distances_of_other_pairs_Å": {"Mn–Mn": 2.95}, "lowest_mixture_of_other_formulas": [{"formula": "MnF4", "space_group": "I4_1/a", "share_of_atoms": 0.556, "formation_energy_eV_per_atom": -2.435, "structure_is_from": "the Materials Project"}, {"formula": "MnF3", "space_group": "C2/c", "share_of_atoms": 0.444, "formation_energy_eV_per_atom": -2.769, "structure_is_from": "the Materials Project"}], "energy_above_that_mixture_meV_per_atom": 91}, "notes_on_the_results": {"notes": ["DFT reaches this structure both by itself and after a learned potential has taken the relaxation's first steps. No distortion of lower symmetry was looked for, except any that an order of spins or orbitals brings, so the crystal may be unstable against one.", "Through its 6 F, Mn1 shares edges with 3 Mn, and a corner with 1 Mn (Mn–F–Mn 154°). Through its 6 F, Mn2 shares edges with 2 Mn, and a corner with 1 Mn (Mn–F–Mn 154°).", "The strongest bonds, judged by their lengths, form chains, and the shortest contact between those is F–F at 2.70 Å.", "Another structure of this formula, one from the Materials Project in space group P2_1, lies 65 meV per atom below the crystal. That structure has a formation energy of −2.558 eV per atom and 12.4 Å³ per atom, and is listed with 36 atoms in its primitive cell. On its own mesh of k-points, that structure's gap is 0.7 eV in r²SCAN+U+rVV10 (a full calculation may find another magnetic order, and a gap that differs by about 1 eV).", "Occupations of the d shells' natural orbitals, out of 1 for each spin, with U = 1.7 eV on Mn: Mn1, majority 1.00, 0.99 × 2, 0.98, 0.37 and minority 0.22, 0.11, 0.10, 0.09, 0.05; Mn2, majority 0.99 × 3, 0.41, 0.39 and minority 0.30, 0.27, 0.16, 0.15, 0.13.", "The electrons with a U may settle in several states, and this is the lowest that a search found in this cell."]}, "run_times": {"relaxation_and_ground_state": ["The learned potential PET-OMat, first guess at the structure, which DFT may not use (18 atoms): 18 s on 4 vCPUs (AMD EPYC).", "r²SCAN+U+rVV10 single point, 44 runs (spin-polarised): from 7 s (36 atoms, 12 k-points, light settings) to 26 s (18 atoms, 32 k-points, light settings) on 16 vCPUs, summing to 8.8 min.", "r²SCAN+U+rVV10 search for the lowest filling of the orbitals, 2 runs (18 atoms, 12 k-points, spin-polarised, light settings): 98 s to 1.7 min each on 4 vCPUs (AMD EPYC).", "r²SCAN+U+rVV10 search for the lowest filling of the orbitals (36 atoms, 8 k-points, spin-polarised, light settings): 15 s on 16 vCPUs (AMD EPYC).", "r²SCAN+U+rVV10 relaxation, 6 runs (spin-polarised): from 17 s (18 atoms, 48 k-points, 2 steps) to 2.0 min (36 atoms, 96 k-points, 9 steps) on 16 vCPUs (AMD EPYC), summing to 4.2 min.", "r²SCAN+U+rVV10 single point with band energies, 2 runs (36 atoms, 96 k-points, spin-polarised): 67 s (bands at 46 k-points) and 2.0 min (bands at 117 k-points) on 16 vCPUs (AMD EPYC).", "Together these used 4.6 vCPU-hours."]}}